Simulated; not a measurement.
{"formula": "PbCrO4", "space_group": "P2_1/c", "property": "the elastic constants, and the bulk, shear and Young's moduli", "method": {"name": "small strains, starting from the crystal as relaxed in vdW-DF3-opt2", "program": "VASP 6.6.1", "run_in": "vdW-DF3-opt2", "as_run": ["VASP strained the relaxed crystal, in vdW-DF3-opt2."], "in_general": "The cell is strained slightly along each independent direction, its atoms are relaxed, and the elastic constants are read from the stresses, in the ground state's own method and magnetic order. The moduli are Hill's means for a dense polycrystal at 0 K. They say how a perfect crystal gives at first, and nothing of when it yields or breaks. Our DFT code, VASP or ABINIT gives the forces and stresses, and our own scripts fit the constants to them. Outside our DFT code they also relax the atoms, and they correct VASP's stress for its cutoff."}, "notes": ["VASP strained the relaxed crystal, in vdW-DF3-opt2."], "structure": {"cell": {"a": 6.808, "b": 7.441, "c": 8.729, "beta": 127.28}, "sites": [["Pb", "4e", 0.1757, 0.1446, 0.2769], ["Cr", "4e", 0.3216, 0.6649, 0.2018], ["O", "4e", 0.1421, 0.6548, 0.6249], ["O", "4e", 0.1955, 0.5086, 0.2521], ["O", "4e", 0.3452, 0.5987, 0.0319], ["O", "4e", 0.3944, 0.2129, 0.1114]], "relaxed_in": "vdW-DF3-opt2", "starting_structure": "a measured one from the Crystallography Open Database"}, "values": {"bulk_modulus_in_GPa": 51, "shear_modulus_in_GPa": 22, "Young's_modulus_in_GPa": 57}, "notes_on_the_results": {"notes": ["Elastic constants in GPa (atoms relaxed under strains of about 1%, x along a and y in the plane of a and b): C₁₁ = 111, C₁₂ = 23.2, C₁₃ = 31.9, C₂₂ = 93.8, C₂₃ = 34.7, C₃₃ = 79.1, C₄₄ = 25.7, C₅₅ = 13.3, C₆₆ = 17.2, C₁₅ = 1.5, C₂₅ = −6.5, C₃₅ = −2.7, C₄₆ = −7.5.", "A polycrystal, by Hill's mean: bulk modulus 51.0 GPa, shear modulus 21.8 GPa, Young's modulus 57.3 GPa, Poisson's ratio 0.31."]}, "run_times": {"this_calculation": ["The learned potential PET-OMat, finite-difference Hessian to precondition DFT's relaxation, 9 runs (24 atoms): 7 to 12 s each on 4 vCPUs, summing to 96 s.", "VASP, vdW-DF3-opt2 relaxation in a fixed cell for the elastic constants, 9 runs (24 atoms, 60 k-points): from 6.7 min (2 steps) to 13 min (4 steps) on 32 vCPUs, summing to 86 min.", "Together these used 46 vCPU-hours."]}}